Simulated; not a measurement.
{"formula": "BaMgIn6", "space_group": "P4/mmm", "property": "optical response and colour of a metal", "method": {"name": "r²SCAN", "program": "dft", "known_error": "In our tests on 21 metals, its reflectance near 633 nm missed the measured one by 4 percentage points in the median, but by 19 to 28 in copper, TiN and AuAl₂, and in an earlier test by 38 in VN."}, "notes": ["The spectrum is that of independent particles, without local fields or spin–orbit coupling. The free electrons' damping isn't calculated, but taken as 0.1 eV. The transitions between bands are smeared by 0.1 eV, and their lifetimes, which would smooth peaks and dips, are left out.", "A reflectance is a flat surface's at normal incidence, and the colour is that of its mirror reflection in daylight. They and ε are means over polarisations. The film is free-standing and has that mean ε, and the sunlight is AM1.5G. The sphere is far smaller than the wavelength, and a value for a range is a mean over photon energy. The dip is the lowest clear local minimum from 390 to 750 nm, and its place is only rough.", "The lowest plasmon is taken as the first energy at which ε₁ rises through zero with an ε₂ under 2, or under 5 if that zero is sharp. The strongest peak of energy loss can lie far higher. Over 8 eV ε₁ often grazes zero, so the plasmon can be many eV wide, and another zero could have counted. Its energy hasn't been tested against measurement."], "values": {"unscreened_plasma_energy_of_free_electrons_eV": 4.44, "least_unscreened_plasma_energy_over_polarisations_eV": 3.2, "polarisation_of_plasmon_and_onset": "across c", "lowest_plasmon_eV": 10.64, "interband_onset_eV": null, "reflectance_percent": {"450 nm": 67, "550 nm": 65, "633 nm": 66, "650 nm": 66}, "permittivity_at_633_nm": {"ε1": -6.5, "ε2": 24}, "dip_in_reflectance": {"wavelength_nm": 490, "reflectance_percent": 64}, "interband_ε2": {"0.5 eV": 100, "0.75 eV": 45, "1 eV": 31, "1.25 eV": 27, "1.5 eV": 27, "2 eV": 24, "3 eV": 12, "5 eV": 3.0}, "plasmonic_quality_−ε1/ε2_at_633_nm": 0.27, "colour_CIELAB": {"L*": 85, "a*": 1, "b*": -1, "C*": 2}, "sunlight_absorbed_by_an_opaque_piece_percent": 31, "daylight_through_a_10_nm_film_percent": 19, "width_of_hyperbolic_range_eV": 0.0, "absorption_of_a_small_sphere_in_water_um2_per_um3": {"400 to 700 nm": 13, "700 to 1350 nm": 4.0}, "mean_interband_ε2_from_800_to_2500_nm": 39}, "structure": {"cell": {"a": 5.169, "c": 8.684}, "sites": [["Ba", "1a", 0, 0, 0], ["Mg", "1b", 0, 0, 0.5], ["In", "2h", 0.5, 0.5, 0.162], ["In", "4i", 0, 0.5, 0.327]], "relaxed_in": "r²SCAN", "starting_structure": "a calculated one from the Alexandria database"}, "ground_state": {"method": "r²SCAN", "program": "dft", "energy_above_hull_meV_per_atom": 30, "magnetic_order": "none"}, "notes_on_the_results": {"notes": ["The free electrons' plasma energy is 4.44 eV (4.9 across c and 3.2 along c). The plasmon is given for light polarised across c, where the crystal conducts best. With the transitions between bands, the lowest plasmon lies at 10.64 eV, where that polarisation's ε₁ rises through zero and ε₂, with the free electrons' part, is 0.25.", "For light polarised across c, the ε₂ of the transitions between bands is already over 1 at 0.3 eV, the lowest energy that is looked at, so no onset is given. A clear window, in which it stays under 1 just above the plasmon, is looked for only where the plasmon lies under 5 eV.", "At 633 nm, by axis, ε is −13 + 19i across c and 6.5 + 35i along c. Depending on the polarisation, it reflects 69% across c and 60% along c, a contrast of 9 points.", "The absorption of a small sphere of it in water has no strong, clear peak between 0.5 and 5 eV, but rises to 142 μm² per μm³ by 5 eV. The sphere's plasmon needs ε₁ near −3.5 and a small ε₂.", "From 0.56 eV to 2.12 eV, ε₁ is negative for one polarisation and positive for another. But to count as hyperbolic it has to be larger in size than ε₂ in both, and no such range is 0.05 eV wide. Within that stretch it comes nearest at 1.40 eV, where ε is −17 + 27i across c and 11 + 27i along c."]}, "run_times": {"this_property": ["r²SCAN single point with independent-particle optics (8 atoms, 294 k-points, 147-point k-mesh for the optics, 119 bands, k·p interpolation between the k-points): 66 s on 4 vCPUs (AMD EPYC)."]}}